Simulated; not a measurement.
{"formula": "In2CrCl4", "space_group": "I4/mmm", "property": "optical response and colour of a metal", "method": {"name": "r²SCAN+U+rVV10 (U = 1 eV on Cr)", "program": "dft", "known_error": "In our tests on 21 metals, its reflectance near 633 nm missed the measured one by 4 percentage points in the median, but by 19 to 28 in copper, TiN and AuAl₂, and in an earlier test by 38 in VN."}, "notes": ["The spectrum is that of independent particles, without local fields or spin–orbit coupling. The free electrons' damping isn't calculated, but taken as 0.1 eV. The transitions between bands are smeared by 0.1 eV, and their lifetimes, which would smooth peaks and dips, are left out.", "A reflectance is a flat surface's at normal incidence, and the colour is that of its mirror reflection in daylight. They and ε are means over polarisations. The film is free-standing and has that mean ε, and the sunlight is AM1.5G. The sphere is far smaller than the wavelength, and a value for a range is a mean over photon energy.", "These are the figures of the magnetic order that is given, and can change much with that order. The plasma energy and colour can be far off if the moments are false.", "The lowest plasmon is taken as the first energy at which ε₁ rises through zero with an ε₂ under 2, or under 5 if that zero is sharp. The strongest peak of energy loss can lie far higher. Over 8 eV ε₁ often grazes zero, so the plasmon can be many eV wide, and another zero could have counted. Its energy hasn't been tested against measurement.", "The remaining notes are on the crystal's structure and ground state.", "r²SCAN+U+rVV10 can choose the wrong magnetic order, or give one to a crystal that really has none."], "caution": "The crystal's structure or ground state is in some doubt; see the notes after the results.", "structure": {"cell": {"a": 4.963, "c": 15.374}, "sites": [["In", "4e", 0, 0, 0.3599], ["Cr", "2a", 0, 0, 0], ["Cl", "4c", 0, 0.5, 0], ["Cl", "4e", 0, 0, 0.1574]], "relaxed_in": "r²SCAN+U+rVV10 (U = 1 eV on Cr)", "starting_structure": "a calculated one from the Alexandria database"}, "values": {"unscreened_plasma_energy_of_free_electrons_eV": 1.62, "least_unscreened_plasma_energy_over_polarisations_eV": 0.2, "polarisation_of_plasmon_and_onset": "across c", "lowest_plasmon_eV": 13.5, "interband_onset_eV": 0.44, "reflectance_percent": {"450 nm": 15, "550 nm": 15, "633 nm": 12, "650 nm": 12}, "permittivity_at_633_nm": {"ε1": 4.4, "ε2": 0.51}, "interband_ε2": {"0.5 eV": 1.2, "0.75 eV": 2.0, "1 eV": 1.9, "1.25 eV": 0.9, "1.5 eV": 0.45, "2 eV": 0.48, "3 eV": 1.0, "5 eV": 5.3}, "colour_CIELAB": {"L*": 44, "a*": -2, "b*": -2, "C*": 3}, "sunlight_absorbed_by_an_opaque_piece_percent": 84, "daylight_through_a_10_nm_film_percent": 88, "width_of_hyperbolic_range_eV": 0.26, "absorption_of_a_small_sphere_in_water_um2_per_um3": {"400 to 700 nm": 2.0, "700 to 1350 nm": 5.2}, "mean_interband_ε2_from_800_to_2500_nm": 1.4}, "ground_state": {"method": "r²SCAN+U+rVV10", "program": "dft", "energy_above_hull_meV_per_atom": 42, "magnetic_order": "ferromagnetic", "kind_of_order_is_decided_in_this_method": false}, "notes_on_the_results": {"notes": ["The free electrons' plasma energy is 1.62 eV (2.0 across c and 0.2 along c). The plasmon is given for light polarised across c, where the crystal conducts best. That polarisation's ε₁ first rises through zero at 0.90 eV, but with an ε₂ of 3.4 that is too damped to count as a plasmon. With such a loss a zero counts only if its width is under a fifth of its energy, and this one's width is more than that energy. The lowest zero that is sharp, or has little loss, is the plasmon at 13.50 eV.", "Up to 8 eV, the mean ε₂ of the transitions between bands has local peaks of 2.0 at 0.8 eV, 1.2 at 2.4 eV and 6.7 at 5.8 eV. For light polarised across c, the ε₂ of the transitions between bands first reaches 1 at 0.44 eV. A clear window, in which it stays under 1 just above the plasmon, is looked for only where the plasmon lies under 5 eV.", "At 633 nm, by axis, ε is 3.4 + 0.11i across c and 6.5 + 1.3i along c. Depending on the polarisation, it reflects 9% across c and 20% along c, a contrast of 11 points.", "Between 0.5 and 5 eV, a small sphere of it in water absorbs with its most prominent peak at 0.71 eV, where its cross-section for each volume is 11 μm² per μm³ and ε is −1.8 + 4.1i for the polarisation that absorbs most. By 5 eV that cross-section has risen further, to 31. The sphere's plasmon needs ε₁ near −3.5 and a small ε₂.", "From 0.3 eV, the lowest energy that is looked at, to 0.56 eV the crystal is hyperbolic: ε₁ is negative for one polarisation and positive for another, and in both larger in size than ε₂. The loss matters least at 0.36 eV, where ε is −21 + 8.0i across c and 5.1 + 0.08i along c. Its upper end is set by the negative ε₁, and just beyond it ε is −4.5 + 4.7i across c.", "The remaining notes are on the crystal's structure and ground state.", "The magnetic order is undecided, since the lowest states are too close to rank with confidence.", "The Cr ions lie on a symmetry axis and, by a rough count from the net moment, may have their d level partly filled, and no run started from a Jahn–Teller distortion that alternates from ion to ion. So r²SCAN+U+rVV10 could have missed a gap that needs such a distortion, or an order of the orbitals or charges.", "The crystal comes out as a metal with its U, which suits insulators: a U favours moments, and an order of charges or orbitals that would open a gap can be missed."]}, "run_times": {"this_property": ["r²SCAN+U+rVV10 single point with independent-particle optics (7 atoms, 512 k-points, 95 bands, k·p interpolation between the k-points, spin-polarised): 55 s on 16 vCPUs (Intel Xeon)."]}}